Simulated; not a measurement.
{"property": "migration barrier of a dopant or an impurity", "host": "MgO", "host_structure": "rock-salt", "guest": "S", "defect": "interstitial S", "charge": 2, "unpaired_electrons": 0, "choice_of_charge": "A rough first look in r²SCAN tried the charges +2, 0 and −2. This one was taken as the lowest of those over part of the gap. It needn't be the stable one at a given Fermi level.", "definition": "The highest point of the lowest path that was found on which the guest can travel without end in at least one direction, counted from the defect's lowest form (a form is a relaxed local minimum), at a fixed charge and spin. As for diffusion in equilibrium, the path needn't pass through that form, though a guest that starts there has to get out of it first. The guest may take a host atom's site while that atom stays beside it (within 3.3 Å for the lowest form, unless the path has a lower one, and about 4.7 Å on the way, or 0.3 Å more in the larger cell). It leaves out the energy to form the defect, and any trapping at others.", "method": "Plane-wave PAW DFT in our DFT code, on the host's r²SCAN lattice, with the supercell fixed and all atoms free. Forms were relaxed from many starts and joined by climbing-image elastic bands, in r²SCAN at 420 eV, in 128 sites with one mean-value k-point. The search then went on from its low forms and hops in 250 sites with the Γ point. In all it took 95 relaxations and 79 bands in r²SCAN. r²SCAN's barrier is from single points on the deciding structures, at 520 eV with one mean-value k-point. HSE06's adds to each of those the change from r²SCAN to HSE06 in the 128-site cell, where both relaxed the forms and the bands. HSE06 had no search of its own. The barrier has no spin polarisation. Single points at 420 eV, with the searches' k-points, then tested the lowest form and the highest saddle against r²SCAN's triplet and, if that lay under 2.5 eV above, against a start with opposite spins. Warnings about magnetism can come from those. A charged cell has a uniform background, and no correction, which would nearly cancel in a barrier. There is no zero-point, thermal, spin–orbit or added dispersion term.", "known_errors": "Against measured barriers of interstitials, r²SCAN missed 13 in covalent semiconductors, mostly silicon, by 0.11 eV on average (at worst 0.75 too low); 5 of H, Li and He in TiO₂, SnO₂ and In₂O₃ by 0.42 eV on average (at worst 1.15 too low); and 10 loosely measured ones, most in nitrides, by 0.43 eV on average (at worst 1.15 too low). HSE06 did about as well. None was of a halogen or in HfO₂, ZrO₂ or Al₂O₃, and a measured barrier can include trapping or be along a harder direction. The search can miss a lower form or path. A second one, with other random starts and twice the effort, moved 3 of 97 barriers by over 0.1 eV. VASP, on the same structures, came within 0.02 eV of 18 r²SCAN barriers of closed-shell defects in hosts with a gap, on average, and 0.11 at worst.", "migration_barrier_eV": {"r2SCAN": 0.33, "HSE06": 0.62}, "r2SCAN_barrier_is_for_travel": "within the (1 1 1) plane", "directions": {"about": "These are r²SCAN's as relaxed, and those by extent count from form A. Directions and planes are in the conventional cell, and stand for their equivalents, which together may span more dimensions than one path does. All but the lowest had a lighter search, and so are upper bounds.", "r2SCAN_barriers_by_extent_of_travel_eV": {"within the (1 1 1) plane": 0.35, "in all three dimensions": 0.39}}, "path": {"about": "Structures and energies here are r²SCAN's as relaxed, before the final single points, and energies count from form A. A letter stands for all of a form's copies by symmetry, and a hop may be taken either way. Up to five of the lowest forms are listed, with those on the path. Other atoms than those named may lie well off their sites.", "forms": {"A": {"r2SCAN_energy_eV": 0.0, "is": "S between the sites. Nearest to the guest are 2 O at 1.67 to 1.72 Å and 1 O at 2.02 Å."}, "B": {"r2SCAN_energy_eV": 0.3, "is": "S between the sites. Nearest to the guest are 3 O at 1.82 to 1.87 Å and 1 Mg at 2.17 Å."}}, "hops": [{"hop": 1, "between": ["A", "A"], "largest_moves": "S by 0.8 Å", "r2SCAN_energies_along_it_eV": [0.0, 0.14, 0.35, 0.13, 0.0], "is_the_highest": true}, {"hop": 2, "between": ["A", "A"], "largest_moves": "S by 0.9 Å and O by 0.8 Å", "r2SCAN_energies_along_it_eV": [0.0, 0.15, 0.3, 0.02, 0.0]}], "a_sequence_of_hops_that_repeats": [1, 2], "at_the_highest_saddle": "Nearest to the guest are 2 O at 1.76 to 1.78 Å and 2 Mg at 2.14 Å."}, "r2SCAN_as_relaxed_by_sites_in_the_supercell_eV": {"128": 0.32, "250": 0.35, "128, for the larger cell's form and saddle": 0.31}, "structures": {"about": "The cells are the host's r²SCAN ones. The atoms are those within 4.5 Å of the guest, in Å from it, as r²SCAN relaxed them. The saddle needn't lie beside the lowest form.", "space_group": "Fm-3m (225)", "conventional_cell_ang": [[4.204, 0.0, 0.0], [0.0, 4.204, 0.0], [0.0, 0.0, 4.204]], "supercell_ang": [[0.0, 10.511, 10.511], [10.511, 0.0, 10.511], [10.511, 10.511, 0.0]], "lowest_form": ["S 0.00 0.00 0.00", "O 0.13 1.03 -1.30", "O -1.49 0.51 0.70", "O 0.24 -1.59 1.22", "Mg 0.79 1.21 1.59", "Mg 0.24 -1.76 -1.33", "Mg -1.99 0.75 -1.30", "Mg -1.85 -1.57 1.03", "O -1.87 -1.51 -1.17", "Mg 2.48 0.73 -1.09", "O 2.54 0.74 1.07", "O 2.29 -1.38 -1.07", "Mg 2.39 -1.43 1.05", "O 0.31 2.94 1.03", "Mg 0.29 2.97 -1.11", "O 0.29 0.70 3.28", "Mg 0.27 0.72 -3.30", "Mg 0.29 -1.44 3.20", "Mg -1.79 2.90 0.98", "O 0.27 -1.42 -3.24", "O -1.85 2.83 -1.09", "Mg -1.79 0.67 3.24", "Mg 0.29 -3.60 1.05", "O 0.28 -3.63 -1.10", "O -1.85 0.69 -3.26", "O 2.39 2.81 -1.07", "O -1.82 -1.39 3.12", "Mg 2.53 2.93 0.99", "Mg -1.86 -1.44 -3.25", "O 2.37 0.70 -3.17", "O -1.83 -3.57 1.01", "O -3.94 0.69 -1.09", "Mg 2.55 0.65 3.27", "O 2.40 -1.40 3.14", "Mg -1.87 -3.59 -1.11", "Mg -4.03 0.67 0.99", "Mg 2.39 -1.40 -3.21", "O -3.89 -1.40 1.00", "O 0.28 2.84 -3.22", "Mg -3.93 -1.45 -1.11", "O 2.39 -3.53 1.02", "Mg 0.26 2.95 3.27", "Mg 2.40 -3.56 -1.07", "O -1.78 2.75 3.08"], "highest_saddle": ["S 0.00 0.00 0.00", "O 1.24 -1.24 0.00", "O -1.26 1.26 0.00", "Mg 1.49 1.52 -0.21", "Mg -1.52 -1.49 0.21", "O 0.97 0.99 1.93", "O -1.00 -0.97 -1.93", "Mg 1.06 -1.12 2.18", "Mg 1.12 -1.06 -2.18", "Mg -1.15 1.09 2.17", "Mg -1.09 1.15 -2.17", "O -1.15 -1.12 2.17", "O 1.12 1.15 -2.17", "Mg 3.26 -1.06 -0.01", "Mg 1.06 -3.26 0.01", "Mg -1.09 3.28 -0.01", "Mg -3.28 1.09 0.01", "O 3.29 1.08 -0.02", "O -1.08 -3.29 0.02", "O 1.06 3.32 -0.02", "O -3.32 -1.06 0.02", "O 3.15 -1.04 2.09", "O 1.04 -3.15 -2.09", "O 1.03 -3.17 2.11", "O 3.17 -1.03 -2.11", "O -1.06 3.17 2.09", "O -3.17 1.06 -2.09", "Mg 3.20 1.05 2.09", "Mg -1.05 -3.20 -2.09", "O -3.19 1.06 2.11", "O -1.06 3.19 -2.11", "Mg 1.02 3.23 2.09", "Mg -3.23 -1.02 -2.09", "Mg -1.07 -3.24 2.18", "Mg 3.24 1.07 -2.19", "Mg -3.27 -1.05 2.19", "Mg 1.05 3.27 -2.19", "O 1.03 -1.04 4.19", "O 1.04 -1.03 -4.20", "O -1.06 1.06 4.19", "O -1.06 1.06 -4.19", "O 3.17 -3.17 0.00", "Mg 1.03 1.05 4.24", "Mg -1.05 -1.03 -4.24", "Mg -1.09 -1.06 4.23", "Mg 1.06 1.09 -4.23"]}, "warnings_in_any_run_including_those_set_aside": {"cutoff_below_recommended": "The cutoff of 420 eV is below the recommended 500 eV.", "barrier_in_doubt": "The path is highest at an end point, so it has no barrier, to the accuracy of force_tolerance.", "neb_end_point": "The last end point is at least 0.290 eV higher than another geometry on the same side of the energy maximum, so the barrier from this end point is underestimated.", "lost_moment": "An atom or the cell lost its initial magnetic moment."}, "run_times": ["a first look at one charge, with several r²SCAN relaxations side by side, in our DFT code (129 atoms): 336 s on 16 vCPUs (AMD EPYC).", "a stretch of the search, which is many r²SCAN relaxations and elastic bands, in our DFT code, 4 runs (129 to 251 atoms): 1,656 to 6,998 s each on 16 vCPUs (AMD EPYC).", "r²SCAN single point, in our DFT code, 2 runs (129 atoms): 28 to 32 s each on 16 vCPUs (AMD EPYC).", "r²SCAN single point, at the higher cutoff and on the finer mesh, in our DFT code, 4 runs (251 atoms): 65 to 67 s each on 16 vCPUs (AMD EPYC).", "relaxations in r²SCAN and then in HSE06, in our DFT code (129 atoms): 147 s on 16 vCPUs (AMD EPYC).", "elastic bands in r²SCAN and then in HSE06, with their ends' relaxations, in our DFT code, 3 runs (129 atoms): 557 to 769 s each on 16 vCPUs (AMD EPYC).", "HSE06 single point, in our DFT code (129 atoms): 106 s on 16 vCPUs (AMD EPYC).", "r²SCAN single points that test a closed shell against spin-polarised states, in our DFT code (251 atoms): 162 s on 16 vCPUs (AMD EPYC).", "r²SCAN and HSE06 single points that test a closed shell against spin-polarised states, in our DFT code, 2 runs (129 atoms): 335 to 439 s each on 16 vCPUs (AMD EPYC)."]}